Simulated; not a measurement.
{"formula": "FrAlSe2", "space_group": "C2/c", "property": "relaxed structure and formation energy", "method": {"name": "r²SCAN+rVV10", "program": "dft", "known_error": "On compounds with a large volume per atom in our tests, it missed measured formation enthalpies by 0.06 eV per atom and volumes by 1.7% on average."}, "notes": ["A learned potential took the relaxation's first steps, and DFT finished it. No distortion of lower symmetry was looked for, except any that an order of spins or orbitals brings, so the crystal may be unstable against one.", "The values with spin–orbit coupling rest on a further run, with no atom moved. All the others leave it out.", "The hull is built from a list of measured and predicted phases of these elements, in the same method. Most of those were relaxed by a learned potential and then loosely by DFT, which in a few left the potential's cell as it was.", "The formation energy is relative to bcc Fr (a calculated form, as the solid has never been made), fcc Al and trigonal Se.", "Our list of phases has no other structure of this formula, so none was compared.", "Nearly all the compounds of Fr from which the hull is built are copies of like elements' compounds, so a missing competing phase is likelier than usual.", "Francium has no stable isotope, so this crystal is radioactive.", "The gap in r²SCAN+rVV10 is typically 20 to 30% too narrow, by our tests."], "values": {"formation_energy_eV_per_atom": -1.359, "energy_above_hull_meV_per_atom": 0, "band_gap_eV": 3.17, "gap_is_direct": false, "least_direct_gap_eV": 3.19, "density_g_per_cm3": 4.91, "volume_Å3_per_atom": 34.47, "magnetic_order": "none", "formation_energy_with_spin_orbit_eV_per_atom": -1.358, "band_gap_with_spin_orbit_eV": 3.17, "least_direct_gap_with_spin_orbit_eV": 3.2, "dimensions_of_bonding": 3, "is_polar": false, "nearest_neighbours_Å": {"Al–Se": 2.39, "Fr–Se": 3.8}, "neighbours": {"Fr": "8 Se at 3.80 to 3.88 Å", "Al": "4 Se at 2.39 Å [AlSe₄ tetrahedron, angles 101 to 115°]", "Se": "2 Al at 2.39 Å (79° apart) and 4 Fr at 3.80 to 3.88 Å"}, "shortest_distances_of_other_pairs_Å": {"Al–Al": 3.03}, "lowest_mixture_of_other_formulas": [{"formula": "Fr4Al2Se5", "space_group": "P-1", "share_of_atoms": 0.688, "formation_energy_eV_per_atom": -1.375, "structure_is_by_analogy": true}, {"formula": "Al2Se3", "space_group": "Pnma", "share_of_atoms": 0.312, "formation_energy_eV_per_atom": -0.996, "structure_is_by_analogy": true}], "energy_above_that_mixture_meV_per_atom": -103}, "structure": {"cell": {"a": 7.717, "b": 12.805, "c": 6.061, "beta": 112.93}, "sites": [["Fr", "4e", 0, 0.1441, 0.25], ["Al", "4e", 0, 0.502, 0.25], ["Se", "8f", 0.1834, 0.3973, 0.0943]], "relaxed_in": "r²SCAN+rVV10", "before_relaxation": {"source": "a guess, made by putting other elements into another crystal's structure, with its cell estimated from like compounds, by learned potentials and a fit to DFT's volumes", "space_group": "C2/c", "cell": {"a": 7.935, "b": 12.838, "c": 6.101, "beta": 112.55}, "sites": [["Fr", "4e", 0, 0.1427, 0.25], ["Al", "4e", 0, 0.5028, 0.25], ["Se", "8f", 0.1829, 0.3971, 0.0963]]}}, "notes_on_the_results": {"notes": ["Through its 4 Se, Al shares edges with 2 Al. That count leaves out Fr.", "The Al₂Se₃ in the mixture lies 5 meV per atom below a measured form, which is in space group Cc (COD 2310488).", "The relaxed crystal is itself among the listed phases, one built by analogy with a form of CsAlSe₂.", "No moments survive from a start with parallel spins.", "The band gap is indirect, from a point near k = (0, 0.58, 0) to Γ. At their nearest, the two edges' k-points lie 0.28 Å⁻¹ apart. The least direct gap lies at Γ. Here k is in the reciprocal axes of the conventional cell."]}, "run_times": {"relaxation_and_ground_state": ["The learned potential PET-MAD, first guess at the structure, which DFT may not use (8 atoms): 18 s on 4 vCPUs (AMD EPYC).", "r²SCAN+rVV10 single point, 3 runs (8 atoms): from 23 s (24 k-points) to 70 s (36 k-points, spin-polarised) on 4 vCPUs (Intel Xeon), summing to 2.3 min.", "r²SCAN+rVV10 relaxation (8 atoms, 36 k-points, 8 steps): 3.1 min on 4 vCPUs (Intel Xeon).", "r²SCAN+rVV10 single point with band energies (8 atoms, 36 k-points, bands at 65 k-points): 15 s on 16 vCPUs (Intel Xeon).", "r²SCAN+rVV10 single point with band energies (8 atoms, 36 k-points, bands at 14 k-points): 31 s on 4 vCPUs (Intel Xeon).", "r²SCAN+rVV10+SOC single point with band energies (8 atoms, 24 k-points, bands at 12 k-points): 41 s on 16 vCPUs (Intel Xeon).", "Together these used 40 vCPU-minutes."]}}